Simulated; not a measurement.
{"formula": "Li3Sr2MoO6", "space_group": "C2/m", "property": "effective masses", "method": {"name": "r²SCAN+U without spin–orbit coupling or phonons, as the bare bands' conductivity masses, averaged over each edge's carriers at 300 K", "program": "The DFT code and BoltzTraP2 26.3.1"}, "notes": ["A carrier's mass is the harmonic mean over directions.", "The distance to the next band is the least at one k-point, among the states within 0.1 eV of the edge.", "The masses are averaged over magnetic domains.", "The moments are held in their order, which a real crystal may have lost at 300 K. Another order, even of nearly the same energy, can halve or double a heavy mass.", "Values are capped at 50 mₑ. A heavier mass is only rough, and the interpolation's noise can make it far too light.", "These masses can depend strongly on the U, and with the same U two codes differed by a quarter in one of our tests. Real carriers in such a crystal may hop as small polarons, which are left out.", "The remaining notes are on the crystal's structure and ground state.", "The gap in r²SCAN+U may be too narrow, but a U on Mo or W can also open a gap in a crystal that is really a metal.", "r²SCAN+U can choose the wrong magnetic order, or give one to a crystal that really has none.", "A U can give moments to a compound with one d electron that really has none, as it does the metal SrVO₃, and VO₂, whose ions really pair."], "caution": "Some of these results are doubtful; see the notes after them.", "structure": {"cell": {"a": 5.714, "b": 10.746, "c": 5.203, "beta": 109.07}, "sites": [["Li", "2a", 0, 0, 0], ["Li", "4g", 0, 0.3916, 0], ["Sr", "4h", 0, 0.1718, 0.5], ["Mo", "2d", 0, 0.5, 0.5], ["O", "4i", 0.2732, 0, 0.7302], ["O", "8j", 0.2029, 0.3706, 0.7436]], "relaxed_in": "r²SCAN+U (U = 2.7 eV on Mo)", "starting_structure": "a guess, made by putting other elements into a known structure and scaling its cell"}, "values": {"electron_mass_mₑ": 28, "electron_masses_by_direction_mₑ": {"along b": 17, "at 4° from [10−1]": 33, "at 2° from [101]": "over 50"}, "electron_density_of_states_mass_mₑ": 17, "effective_density_of_conduction_states_at_300_K_per_cm3": 1.7e+21, "distance_to_the_next_conduction_band_of_its_spin_eV": 0.08, "hole_mass_mₑ": "over 50", "hole_masses_by_direction_mₑ": {"at 4° from [101]": 27, "at 2° from [10−1]": "over 50", "along b": "over 50"}, "hole_density_of_states_mass_mₑ": 18, "effective_density_of_valence_states_at_300_K_per_cm3": 1.9e+21, "distance_to_the_next_valence_band_of_its_spin_eV": 1.77}, "ground_state": {"method": "r²SCAN+U", "program": "dft", "energy_above_hull_meV_per_atom": 95, "magnetic_order": "antiferromagnetic"}, "notes_on_the_results": {"notes": ["Electrons: 17.3 mₑ along b, 33.1 at 4° from [10−1] and 55 at 2° from [101], with a harmonic mean of 28.2. Their density-of-states mass, with all bands and valleys, is 16.9 mₑ. At the edge's own wavevector, the next band of its spin lies 0.25 eV higher. Among the states within 0.1 eV of the edge, that vertical distance falls to about 0.08 eV.", "Holes: 26.6 mₑ at 4° from [101], 76 at 2° from [10−1] and 130 along b, with a harmonic mean of 52. Their density-of-states mass, with all bands and valleys, is 17.9 mₑ. At the edge's own wavevector, the next band of its spin lies 2.18 eV lower. Among the states within 0.1 eV of the edge, that vertical distance falls to about 1.77 eV.", "The magnetic cell is twice as large as the crystal's primitive cell. That folds the bands, so the next band can be the same one, brought from another wavevector.", "The remaining notes are on the crystal's structure and ground state.", "The crystal's relaxation moved far from the starting structure."], "on_the_method": {"known_error": "We have no test on magnets or on bands as narrow as its electrons' and holes', whose masses depend strongly on the functional and the U, and whose real carriers often hop as small polarons."}}, "run_times": {"this_property": ["r²SCAN+U single point with band energies, 4 runs (24 atoms, 144 k-points, spin-polarised): from 70 s (bands at 86 k-points) to 2.2 min (bands at 320 k-points) on 16 vCPUs (Intel Xeon), summing to 6.3 min.", "BoltzTraP2, band interpolation and Boltzmann transport (24 atoms, 6 bands, 206 irreducible k-points): 4 s on 4 vCPUs (AMD EPYC).", "Together these used 1.7 vCPU-hours."]}}